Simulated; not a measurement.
{"step": "Mo((CH3)3CN)2(N(CH3)2)2* → Mo((CH3)3CN)2(CH3NCH2)(N(CH3)2)* + H*", "covered_by": "NH*, 16 in the cell, or 9.1 a nm²", "face": "Mo(110)", "about": "Part of a network of reactions for the thermal atomic layer deposition of Mo on itself. The slab was cut from the crystal at rev-vdW-DF2's lattice (a = 3.149 Å), and is 6.7 Å thick, with its lowest 50% of atoms held. In rev-vdW-DF2's tests of this slab with Cl, CO and an adatom, a finer k-mesh than the energies' moved an energy of adsorption by up to 0.03 eV (1.5%), a wider cell (where the site was the same) by 0.02 eV (0.8%), and more held layers by 0.02 eV (0.9%), where the percentages are of those energies' mean size. ", "method": "Plane-wave PAW DFT in our DFT code. rev-vdW-DF2 made the structures and vibrations, from starts that learned potentials proposed, and r²SCAN+rVV10, optB88-vdW and RPBE are single points on those structures. optB88-vdW is close kin to rev-vdW-DF2, so their agreement shows little. RPBE has no dispersion, so it binds large fragments too weakly, to the slab and to each other. A star marks what is adsorbed. Energies are electronic, with no zero-point energy unless they say so. PET-MAD ran with D3 dispersion. The slab is Mo100, with its lowest 50 atoms held, in a cell of 1.75 nm² by 25 Å, with a dipole correction. Its k-mesh is 2×2 shifted for structures and 3×3 for energies, which are extrapolated from a Gaussian smearing of 0.2 eV. Each energy had a search for lower electronic states. rev-vdW-DF2's also tested for a magnet, and the other methods have spin only where it found one. In a bond or a structure the slab's atoms are marked (s) and the layer's (l), and z is from the slab's highest atom under the layer alone. Atoms count as bonded within 1.22 times the sum of their covalent radii plus 0.1 Å, and hollows of different stacking aren't told apart. Wavenumbers are with the slab held still, so by the reduced mass the stretch of a bond to one of its atoms is too low, by up to about half where that atom is much the lighter. The layer is held still too, so the stretch of a heavy atom's bond to one of its light atoms can be several times too low. The layer's copies are spectators, and whatever the equation names is added to them. Every structure has that same count, which stay whole on the slab but are arranged anew, and its energy is taken against the layer alone, as its own search arranged it, which needn't be the lowest way. What is added can squeeze the spectators into the rest of a small cell, which can cost more than on a wide face at this coverage. Only a metal atom that is added, bare or in a complex, may bond to spectators, and not if one of its ligands is their like. Any other bond to one counts as another species, and so as another step. Whether such a layer would form, or last at a process's temperature, isn't tested here. Each reactant and product is at its lowest found, in a cell of its own with the whole layer. But Mo((CH3)3CN)2(N(CH3)2)2* was sought by landing the free molecule, so a lower form may lie behind a barrier. A path may pass through such a form, and the values still count from the given one.", "the_layer_alone_in_rev-vdW-DF2": {"copies_by_their_bonds": {"N to 3 Mo": 11, "N to 4 Mo": 5}}, "search": "The learned potential PET-MAD began 18 scans and 40 guesses with the bonds half made, tried tops in 64 further arrangements of the spectators, and refined the lowest. DFT tried 2 of its lowest paths, and a lower one may exist. Moves between sites, of the spectators too, are taken to be faster than the step.", "known_errors": ["Against 15 barriers of small molecules on Ru, Rh, Ir and NiAl, derived from measurements (three are those of functionals that match molecular beams, one of them RPBE), the mean absolute error was 0.41 eV (46% of the mean size) in rev-vdW-DF2, 0.50 (55%) in r²SCAN+rVV10, 0.35 (39%) in optB88-vdW and 0.16 (18%) in RPBE. On average rev-vdW-DF2 put the 7 from the gas 0.56 eV (77%) too low, the 5 splittings on the surface 0.29 eV (31%) too low and the 3 recombinations 0.28 eV (22%) too high. In rev-vdW-DF2, 29 differences between them of over 0.2 eV (0.87 on average) were 58% off, and 86% had the right sign. So rev-vdW-DF2 missed our pass mark (0.2 eV and 25%, with differences under 50% off and 85% right in sign). RPBE met it. Trends between faces are barely tested. No measured case had a halogen, a precursor or a large ligand, or was on Mo or a silicide.", "In all 26 whole reactions that were checked against tabulated enthalpies (of metal halides, carbonyls and RuO₄), all four methods put the way from the gaseous precursor to the film too far uphill, by a mean 1.6 to 1.9 eV a molecule (47% to 57% of the mean size). Their spread doesn't show this error, and how it's shared among the steps is unknown.", "That check is of clean faces. Among spectators only two values were checked, water's binding among O on Ru and CO's barrier to burning among O on Rh (with 0.44 of a layer, against the measured 0.5), and the mean absolute error was 0.18 eV (20% of the mean size) in rev-vdW-DF2, 0.33 (37%) in r²SCAN+rVV10, 0.18 (21%) in optB88-vdW and 0.27 (30%) in RPBE. These are too few for a pass.", "A lower arrangement may exist. A fragment that is no step's reactant has seldom had such a start.", "Of 161 random states and tops on covered faces, a search twice as long from another seed found one lower by over 0.1 eV for 29 (18%), by 1.12 eV at most, and only a higher one for 25. It found one for 1 of the 2 that had none.", "In 14 random cases with no spin in the narrower cells, VASP's r²SCAN+rVV10 gave the saddles' heights over their two ends within 0.008 eV of this program's on average (1.0% of their mean size), and 0.04 eV at worst."], "outcome": "The top is a saddle that was converged on DFT's forces, with a negative curvature along its mode. DFT relaxations from its two sides gave the structures before and after it. Those could stop at 0.05 eV/Å, so either may be a shelf and no true minimum.", "top_above_the_reactants_eV": {"covered": {"rev-vdW-DF2": 0.81}, "clean": {"rev-vdW-DF2": 0.42, "r²SCAN+rVV10": 0.45, "optB88-vdW": 0.49, "RPBE": 0.48}}, "top_above_the_free_molecule_eV": {"covered": {"r²SCAN+rVV10": -0.88, "optB88-vdW": -0.24, "RPBE": 4.98, "signs": "differ, but only by RPBE's"}, "clean": {"rev-vdW-DF2": -4.26, "r²SCAN+rVV10": -4.83, "optB88-vdW": -4.19, "RPBE": 0.05}}, "rise_of_the_top_from_the_clean_face_eV": {"rev-vdW-DF2": 4.03, "r²SCAN+rVV10": 3.95, "optB88-vdW": 3.96, "RPBE": 4.94, "range": "0.99 eV, 23% of their mean size (0.08 eV without RPBE)", "signs": "agree"}, "rates": {"about": "By transition-state theory, at kT/h over the highest in free energy of the top and the two sides, with no tunnelling, diffusion or count of equivalent paths. Where two fragments meet, a constant is per site, and is to be multiplied by both coverages. The adsorbate's atoms vibrate harmonically on a rigid slab, with imaginary modes and those under 50 cm⁻¹ raised to that, which understates the entropy of what is loosely bound. They leave out the layer's own vibrations and the entropy of its arrangements. The products apart have no energy here, so no rise to them is counted.", "°C": [200, 300, 400], "forward": {"rev-vdW-DF2_zero_point_change_to_the_top_eV": 0.02, "rev-vdW-DF2_prefactor_over_the_top_at_300_°C_per_s": "4.9e+06", "log10_rate_constant_per_s": {"rev-vdW-DF2": [-1.9, -0.6, 0.4], "r²SCAN+rVV10": [2.4, 3.0, 3.4], "optB88-vdW": [-5.4, -3.4, -2.0], "RPBE": [-39.8, -31.9, -26.3], "range": [42.2, 34.9, 29.7], "range_without_RPBE": [7.8, 6.4, 5.4]}}, "from_the_gas": {"about": "Of an ideal gas that is trapped at every collision, and then either leaves or takes this step, on 15 sites a nm². It assumes a free way to where the path begins, which may be a ready hole in the layer, so the real chance may be orders of magnitude lower.", "collisions_per_site_and_s_at_10_Pa": [4500.0, 4100.0, 3700.0], "log10_chance_per_collision_if_the_way_in_is_free": {"rev-vdW-DF2": [-10.6, -11.0, -11.3], "r²SCAN+rVV10": [-3.7, -5.3, -6.4], "optB88-vdW": [-10.6, -11.0, -11.3], "RPBE": [-66.2, -56.9, -50.3], "range": [62.5, 51.6, 43.9], "range_without_RPBE": [6.9, 5.7, 4.9]}}}, "in_rev-vdW-DF2": {"apart": {"Mo((CH3)3CN)2(N(CH3)2)2*": "it lies clear of the slab"}, "along_the_path": {"before": {"eV_against_the_top_on_the_structures_mesh": -0.41, "parting_C35–H37_Å": 1.11, "bonded": "Mo to 4 Mo; N to 1 Mo (×4)"}, "top": {"eV_against_the_top_on_the_structures_mesh": 0.0, "parting_C35–H37_Å": 1.6, "bonded": "Mo to 4 Mo; N to 1 Mo (×4); C to 1 Mo; H to 2 Mo"}, "after": {"eV_against_the_top_on_the_structures_mesh": -0.77, "parting_C35–H37_Å": 2.52, "bonded": "Mo to 4 Mo; N to 1 Mo (×4); C to 2 Mo; H to 3 Mo"}}, "at_the_top": {"bonds_to_the_slab_Å": {"Mo1–Mo(s)": [2.68, 2.7, 2.81, 2.87], "N15–Mo(s)": [1.99], "N29–Mo(s)": [2.04], "N34–Mo(s)": [2.29], "C35–Mo(s)": [2.44], "H37–Mo(s)": [1.84, 1.99], "N43–Mo(s)": [2.31]}, "own_bonds_Å": {"C2–C6": 1.55, "C6–C7": 1.54, "C6–C11": 1.56, "Mo1–N15": 2.02, "C6–N15": 1.49, "C16–C20": 1.54, "C20–C21": 1.55, "C20–C25": 1.54, "Mo1–N29": 2.04, "C20–N29": 1.5, "Mo1–N34": 2.17, "C30–N34": 1.46, "N34–C35": 1.41, "Mo1–N43": 2.15, "C39–N43": 1.46, "N43–C44": 1.46}, "bader_charge_e": -1.75, "bader_charges_e": {"Mo1": 1.21, "C2": 0.01, "C6": 0.35, "C7": 0.02, "C11": -0.0, "N15": -1.11, "C16": 0.0, "C20": 0.34, "C21": 0.01, "C25": 0.0, "N29": -1.12, "C30": 0.31, "C35": 0.2, "C39": 0.33, "N43": -1.09, "C44": 0.31}, "work_function_eV": {"the_layer_alone": 3.08, "with_it": 2.84}, "wavenumbers_cm-1": "870i 79 90 94 104 121 125 130 143 156 166 170 183 186 191 199 211 222 223 228 250 258 263 278 279 293 299 300 309 318 330 339 373 378 388 405 415 431 451 466 470 502 508 527 537 549 561 573 582 717 762 771 852 864 885 888 896 899 915 934 947 956 994 998 1004 1012 1015 1029 1036 1071 1093 1124 1128 1132 1139 1144 1158 1167 1188 1194 1199 1201 1232 1322 1329 1333 1337 1359 1368 1371 1376 1395 1397 1410 1417 1419 1425 1426 1429 1432 1433 1438 1439 1444 1450 1455 1457 1464 1472 1481 1483 1555 2848 2853 2888 2897 2907 2929 2936 2938 2938 2943 2944 2954 2956 2978 2982 3000 3009 3012 3018 3021 3025 3030 3040 3041 3050 3064 3066 3124 3142", "to_the_nearest_spectators_Å": ["H41–H(l) 1.73", "H18–H(l) 1.88", "H13–H(l) 1.91"], "structure_Å": "Mo1 0.00 0.00 2.06; C2 -2.24 3.13 3.90; H3 -3.00 3.44 4.64; H4 -2.45 3.63 2.95; H5 -1.27 3.49 4.26; C6 -2.25 1.59 3.74; C7 -1.48 1.01 4.94; H8 -1.49 -0.09 4.92; H9 -1.96 1.33 5.88; H10 -0.44 1.36 4.95; C11 -3.73 1.10 3.86; H12 -3.78 0.11 4.33; H13 -4.20 1.02 2.87; H14 -4.31 1.79 4.48; N15 -1.61 1.15 2.46; C16 3.79 -1.03 3.64; H17 3.89 0.06 3.74; H18 4.33 -1.38 2.76; H19 4.25 -1.47 4.54; C20 2.32 -1.48 3.55; C21 2.38 -3.00 3.81; H22 1.43 -3.43 4.14; H23 3.12 -3.22 4.60; H24 2.70 -3.50 2.88; C25 1.58 -0.76 4.69; H26 2.03 -1.01 5.66; H27 0.52 -1.03 4.74; H28 1.65 0.33 4.56; N29 1.67 -1.15 2.23; C30 0.86 2.94 2.87; H31 0.89 2.73 3.96; H32 -0.16 3.25 2.58; H33 1.55 3.78 2.68; N34 1.26 1.77 2.11; C35 2.66 1.63 2.14; H36 3.16 2.21 2.94; H37 3.43 2.67 1.20; H38 2.95 0.59 2.15; C39 -0.64 -2.82 3.02; H40 0.29 -3.15 2.55; H41 -1.33 -3.67 3.12; H42 -0.44 -2.49 4.06; N43 -1.24 -1.74 2.24; C44 -2.60 -1.66 2.77; H45 -2.58 -1.50 3.87; H46 -3.16 -0.84 2.30; H47 -3.11 -2.62 2.60; Mo(s) -1.94 1.32 0.50; Mo(s) -1.00 -1.39 -0.03; Mo(s) 0.88 1.32 -0.10; Mo(s) 1.75 -1.31 0.20; Mo(s) 3.57 1.40 -0.11; Mo(s) 2.85 3.91 -0.24; H(l) -1.50 -5.06 2.10; H(l) 5.90 -2.20 2.14; H(l) -3.87 2.71 2.07"}}, "notes": ["Mo((CH3)3CN)2(N(CH3)2)2* is bound differently on the clean face (Mo to 4 Mo; N to 1 Mo (×4)), so the two faces' values are of unlike states.", "In RPBE the reactant lies above the free molecule at this structure, so barriers and rates from that state mean little there."], "doubts": ["The barrier to getting through the layer from the gas has no estimate here, and may be what limits this step.", "Some of these results are doubtful; see the notes after them."], "notes_on_the_results": {"doubts": ["On PET-MAD 9 of 56 starts of Mo((CH3)3CN)2(N(CH3)2)2* broke up, so it may split where it reaches the slab, as most of those starts put it in a ready hole in the layer. Its state is only the lowest that stayed whole."]}, "run_times": ["a search for a fragment's layers with the learned potential PET-MAD (158 atoms): 1,638 s on 16 vCPUs (AMD EPYC).", "anneals by molecular dynamics, and relaxations with a learned potential, and not DFT (132 atoms): 91 s on one shared H100.", "relaxations with a learned potential, and not DFT (132 atoms): 2 s on one shared H100.", "rev-vdW-DF2 relaxation of a slab in our DFT code, 5 runs (132 atoms): 108 to 189 s each on 16 vCPUs (AMD EPYC).", "rev-vdW-DF2 single point on a slab in our DFT code, with a search for lower electronic states, 3 runs (132 atoms): 90 to 723 s each on 16 vCPUs (AMD EPYC).", "a search for a fragment's poses with the learned potential PET-MAD (147 atoms): 1,526 s on 16 vCPUs (AMD EPYC).", "a search for a step's saddles with the learned potential PET-MAD, 2 runs (147 to 179 atoms): 1,218 to 2,402 s each on 16 vCPUs (AMD EPYC).", "a search for a fragment's poses among spectators with the learned potential PET-MAD (179 atoms): 2,258 s on 16 vCPUs (AMD EPYC).", "rev-vdW-DF2 search for a saddle and its ends in our DFT code, with the learned potential PET-MAD choosing the steps (179 atoms): 3,154 s on 16 vCPUs (AMD EPYC).", "r²SCAN+rVV10 single point on a slab in our DFT code, with a search for lower electronic states, 2 runs (132 to 179 atoms): 456 to 503 s each on 16 vCPUs (AMD EPYC).", "optB88-vdW single point on a slab in our DFT code, with a search for lower electronic states, 2 runs (132 to 179 atoms): 181 to 284 s each on 16 vCPUs (AMD EPYC, Intel Xeon).", "RPBE single point on a slab in our DFT code, with a search for lower electronic states, 2 runs (132 to 179 atoms): 142 to 154 s each on 16 vCPUs (AMD EPYC).", "a run of our DFT code that needed more memory (179 atoms): 331 s on 16 vCPUs (AMD EPYC).", "rev-vdW-DF2 single point on a slab in our DFT code, with a search for lower electronic states (179 atoms): 582 s on 32 vCPUs (Intel Xeon).", "rev-vdW-DF2 force constants of an adsorbate by finite differences in our DFT code, 8 runs (179 atoms): 1,188 to 5,267 s each on 16 vCPUs (AMD EPYC, Intel Xeon)."]}